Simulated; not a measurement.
{"formula": "Y3Cu3Sb4", "space_group": "I-43d", "property": "surface energy and band edges", "of": {"face": "(1 0 0)", "termination": "half a plane of Y2Cu2, with 2 Sb at 0.75 Å beneath it as cut"}, "method": {"name": "r²SCAN on a slab, with HSE06 for the band edges that are marked so", "program": "dft", "known_error": "In our tests on ten faces, ionisation energies were on average 0.4 eV off in HSE06 and 0.8 in r²SCAN, and up to 1.1 and 1.7 too low (MgO), and seven faces' affinities 0.3 and 0.4 eV off on average, and up to 0.9 and 1.2; the surface energy is untested."}, "notes": ["The band edges are the crystal's own, and leave out the face's states in the gap.", "The cut leaves half of one plane on each side, and a face that ends in a whole plane can have very different values.", "The cut breaks 17.5 Y–Sb (3.26 to 3.37 Å) and 8.7 Cu–Sb (2.65 Å) bonds per nm², besides 8.7 Y–Cu (2.93 Å) contacts, for the two new faces together.", "The slab is bare and stoichiometric. A learned potential (PET-OMat) chose its cut and starting positions, from which r²SCAN relaxed it, with its middle held. A reconstruction may have been missed.", "The values leave out spin–orbit coupling."], "caution": "Some of these results are doubtful; see the notes after them.", "values": {"surface_energy_J_per_m2": 1.21, "ionisation_energy_eV": 4.02, "electron_affinity_eV": 3.58, "ionisation_energy_hse06_eV": 4.09, "electron_affinity_hse06_eV": 3.47, "gap_at_face_eV": 0.29, "filled_surface_states_above_valence_top_eV": 0.15, "tensile_surface_stress_averaged_over_directions_N_per_m": 0.0, "outer_atoms_move_out_from_slab_middle_A": {"Y": -0.32, "Cu": -0.36}}, "structure": {"cell": {"a": 9.569}, "sites": [["Y", "12a", 0.375, 0, 0.25], ["Cu", "12b", 0.875, 0, 0.25], ["Sb", "16c", 0.0782, 0.0782, 0.0782]], "relaxed_in": "r²SCAN", "starting_structure": "a calculated one from the Materials Project", "slab": {"atoms": 100, "thickness_A": 23.9, "surface_cell": {"a": 9.57, "b": 9.57, "gamma": 90.0}}}, "ground_state": {"method": "r²SCAN", "program": "dft", "energy_above_hull_meV_per_atom": 8, "magnetic_order": "none"}, "notes_on_the_results": {"notes": ["Another cut of this face gives 1.1 J/m², as the mean of its two sides.", "Another cut of this face, which the learned potential puts about as low or lower, wasn't calculated to the end or failed a check.", "The remaining notes are on the crystal's structure and ground state.", "In r²SCAN, a gap as narrow as this crystal's is often half the real one, or less."]}, "run_times": {"this_property": ["The learned potential PET-OMat, first guess at the structure, which DFT may not use (20 atoms): 7 s on 4 vCPUs (AMD EPYC).", "The learned potential PET-OMat, screening and relaxations of candidate slabs, 3 runs (at most 128 atoms): from 83 s (1 face) to 4.0 min (7 faces) on 16 vCPUs, summing to 6.9 min.", "r²SCAN single point, 26 runs: from 26 s (60 atoms, 9 k-points, cell with vacuum) to 9.5 min (200 atoms, 6 k-points, cell with vacuum) on 16 vCPUs, summing to 87 min.", "r²SCAN single point, 4 runs: from 46 s (40 atoms, 4 k-points, cell with vacuum) to 72 s (20 atoms, 80 k-points) on 4 vCPUs, summing to 3.9 min.", "r²SCAN single point (200 atoms, 18 k-points, cell with vacuum): 11 min on 32 vCPUs (Intel Xeon).", "r²SCAN relaxation in a fixed cell, 9 runs (cell with vacuum): from 47 s (40 atoms, 9 k-points, 5 steps) to 6.5 min (120 atoms, 6 k-points, 7 steps) on 16 vCPUs (Intel Xeon), summing to 31 min.", "r²SCAN relaxation in a fixed cell (200 atoms, 6 k-points, cell with vacuum, 6 steps): 8.9 min on 32 vCPUs (Intel Xeon).", "HSE06 single point with band energies (20 atoms, 32 k-points, bands at 1 k-point): 91 s on 16 vCPUs (AMD EPYC).", "r²SCAN single point with band energies, 2 runs (20 atoms, bands at 1 k-point): 19 s (32 k-points) and 31 s (4×4×4 k-mesh) on 4 vCPUs (Intel Xeon).", "r²SCAN single point with band energies, 2 runs (cell with vacuum): 2.6 min (60 atoms, 16 k-points, bands at 20 k-points) and 5.8 min (100 atoms, 9 k-points, bands at 12 k-points) on 16 vCPUs (Intel Xeon).", "r²SCAN single point with band energies (200 atoms, 6 k-points, bands at 10 k-points, cell with vacuum): 18 min on 32 vCPUs (Intel Xeon).", "HSE06 single point, 3 runs (cell with vacuum): from 65 s (40 atoms, 4 k-points) to 12 min (60 atoms, 6 k-points) on 16 vCPUs, summing to 17 min.", "Together these used 61 vCPU-hours.", "These runs were for 8 cuts of its faces together."]}}